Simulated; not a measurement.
{"formula": "CaSn(SO4)3", "space_group": "R3c", "property": "relaxed structure and formation energy", "method": {"name": "r²SCAN", "program": "dft", "known_error": "On oxides and halides in our tests, it missed measured formation enthalpies by 0.07 eV per atom and volumes by 1% on average. Its competing phases and elements may have used one too. Put on one zero, their energies agreed within 0.13 meV per atom in nine of ten, but about one magnetic run in fifty ended in another state."}, "notes": ["The values with spin–orbit coupling rest on a further run, with no atom moved. All the others leave it out.", "The hull is built from a list of measured and predicted phases of these elements, in the same method. Most of those were relaxed by a learned potential and then loosely by DFT, which in a few left the potential's cell as it was.", "A label such as O1 counts that element's sites, in the structure's order.", "Our list of phases has no other structure of this formula, so none was compared.", "The relaxed crystal is itself among the listed phases, one from the Materials Project.", "The gap in r²SCAN is typically 20 to 30% too narrow, by our tests."], "caution": "Some of these results are doubtful; see the notes after them.", "values": {"formation_energy_eV_per_atom": -1.787, "energy_above_hull_meV_per_atom": 0, "cohesive_energy_eV_per_atom": 4.63, "band_gap_eV": 3.53, "gap_is_direct": true, "least_direct_gap_eV": 3.53, "density_g_per_cm3": 2.86, "volume_Å3_per_atom": 15.25, "magnetic_order": "none", "formation_energy_with_spin_orbit_eV_per_atom": -1.786, "band_gap_with_spin_orbit_eV": 3.53, "least_direct_gap_with_spin_orbit_eV": 3.53, "dimensions_of_bonding": 3, "is_polar": true, "nearest_neighbours_Å": {"S–O": 1.44, "Sn–O": 2.04, "Ca–O": 2.3}, "neighbours": {"Ca": "6 O (3 at 2.30 and 3 at 2.33 Å) [CaO₆ octahedron, angles 77 to 110°]", "Sn": "6 O at 2.04 Å [SnO₆ octahedron, angles 85 to 94°]", "S": "4 O at 1.44 to 1.52 Å", "O1 and O4": "1 S at 1.50 to 1.52 Å and 1 Sn at 2.04 Å (S–O–Sn 139 to 141°)", "O2 and O3": "1 S at 1.44 to 1.45 Å and 1 Ca at 2.30 to 2.33 Å"}, "lowest_mixture_of_other_formulas": [{"formula": "Sn(SO4)2", "space_group": "Pbca", "share_of_atoms": 0.647, "formation_energy_eV_per_atom": -1.45, "structure_is_from": "the Materials Project"}, {"formula": "CaSO4", "space_group": "Cmcm", "share_of_atoms": 0.353, "formation_energy_eV_per_atom": -2.392, "structure_is_from": "the Materials Project"}], "energy_above_that_mixture_meV_per_atom": -5}, "structure": {"cell": {"a": 8.771, "c": 23.347}, "sites": [["Ca", "6a", 0, 0, -0.0019], ["Sn", "6a", 0, 0, 0.2083], ["S", "18b", 0.0803, 0.3644, 0.2786], ["O", "18b", 0.101, 0.2096, 0.2628], ["O", "18b", 0.0703, 0.4294, 0.6322], ["O", "18b", 0.1308, 0.4866, 0.2315], ["O", "18b", 0.2111, 0.4408, 0.3277]], "relaxed_in": "r²SCAN", "before_relaxation": {"source": "a calculated one from the Materials Project", "space_group": "R3c", "cell": {"a": 9.076, "c": 22.712}, "sites": [["Ca", "6a", 0, 0, 0], ["Sn", "6a", 0, 0, 0.2121], ["S", "18b", 0.0582, 0.3623, 0.2786], ["O", "18b", 0.0522, 0.1928, 0.2733], ["O", "18b", 0.1129, 0.4458, 0.6215], ["O", "18b", 0.1381, 0.4684, 0.2277], ["O", "18b", 0.1674, 0.4382, 0.3343]]}}, "notes_on_the_results": {"notes": ["DFT reaches this structure both by itself and after a learned potential has taken the relaxation's first steps. No distortion of lower symmetry was looked for, except any that an order of spins or orbitals brings, so the crystal may be unstable against one.", "The crystal's relaxation moved far from the starting structure.", "Through its 6 O, Ca shares corners with 6 S. Through its 6 O, Sn shares corners with 6 S. Through its 4 O, S shares corners with 2 Ca and 2 Sn.", "The formation energy is relative to fcc Ca, grey Sn, orthorhombic S₈ and O₂ molecules.", "No moments survive from a start with parallel spins.", "The band gap is direct, at Γ."]}, "run_times": {"relaxation_and_ground_state": ["The learned potential PET-MAD, first guess at the structure, which DFT may not use (34 atoms): 18 s on 4 vCPUs (AMD EPYC).", "r²SCAN single point, 3 runs (34 atoms): from 15 s (16 k-points) to 36 s (25 k-points, spin-polarised) on 4 vCPUs (AMD EPYC), summing to 75 s.", "r²SCAN single point (34 atoms, 108 k-points): 19 s on 16 vCPUs (AMD EPYC).", "r²SCAN relaxation, 2 runs (34 atoms): 17 s (25 k-points, 7 steps) and 23 s (16 k-points, 10 steps) on 16 vCPUs (AMD EPYC).", "r²SCAN single point with band energies (34 atoms, 25 k-points, bands at 28 k-points): 24 s on 16 vCPUs (AMD EPYC).", "r²SCAN single point with band energies (34 atoms, 25 k-points, bands at 3 k-points): 25 s on 4 vCPUs (AMD EPYC).", "r²SCAN+SOC single point with band energies (34 atoms, 16 k-points, bands at 9 k-points): 35 s on 16 vCPUs (AMD EPYC).", "Together these used 39 vCPU-minutes."]}}